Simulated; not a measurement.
{"formula": "Ni5CuAl4", "space_group": "P4/mmm", "property": "orbital make-up of the electronic states", "method": {"name": "r²SCAN, with Löwdin's projections of the states", "program": "our DFT code", "known_error": "In our tests on 61 crystals, our DFT code and VASP agreed within 0.05 eV on a centre and 1 point on a share nine times in ten, but another choice of orbitals often changes a share by 10 to 60% of itself, and typically moves a centre by 0.1 eV, or by 0.3 for an early metal's d and 0.7 for a metal's p."}, "notes": ["Our DFT code projects the states on free atoms' orbitals, made orthogonal by Löwdin's method, and our own script averages over energy, so counts and shares are approximate.", "A shell's centre is the mean energy of the middle 80% of its filled states, over all its element's atoms, and its marks are the means around their 10% and 90% points. Its count includes its share of the bonds, so a formally empty shell has one too.", "Energies are from the Fermi level, and states are counted down to −12 eV, or −17 for Al 3p. A shell may have gaps between its marks, so its centre is a mean and needn't be a level. Weight in a distant band can pull a mark far out, and the centre too.", "Densities of states are of both spins, and are converged to about 5%, except beside narrow peaks and in dips. Those at the Fermi level are averaged over about 0.1 eV, so beside a steep edge they take in its tail.", "The rest of the states lies in shells that aren't named, such as most elements' outer s, or in no orbital, as between the atoms. Most metals' empty p shells aren't projected on, so their neighbours' counts and shares take in part of that weight."], "values": {"filled_shells": {"Ni 3d": {"electrons_per_atom": 9.0, "centre_eV": -2.25, "lower_mark_eV": -4.0, "upper_mark_eV": -0.9}, "Cu 3d": {"electrons_per_atom": 9.7, "centre_eV": -2.96, "lower_mark_eV": -4.3, "upper_mark_eV": -1.3}, "Al 3p": {"electrons_per_atom": 2.4, "centre_eV": -4.55, "lower_mark_eV": -8.4, "upper_mark_eV": -1.3}}, "states_at_the_fermi_level_per_eV_per_atom": 0.4, "mean_states_per_eV_per_atom_in_ranges_from_the_fermi_level": {"−1.5 to 0 eV": 0.85, "−0.3 to 0 eV": 0.48, "0 to 0.3 eV": 0.39, "0 to 1.5 eV": 0.29}, "shares_at_the_fermi_level_percent": {"Ni 3d": 59, "Al 3p": 22, "Cu 3d": 3, "the rest": 16}, "states_at_the_fermi_level_per_eV_per_atom_of_its_element": {"Ni 3d": 0.48, "Cu 3d": 0.11, "Al 3p": 0.23}}, "structure": {"cell": {"a": 2.865, "c": 14.065}, "sites": [["Ni", "1a", 0, 0, 0], ["Ni", "2g", 0, 0, 0.204], ["Ni", "2g", 0, 0, 0.402], ["Cu", "1d", 0.5, 0.5, 0.5], ["Al", "2h", 0.5, 0.5, 0.1019], ["Al", "2h", 0.5, 0.5, 0.3062]], "relaxed_in": "r²SCAN", "starting_structure": "a calculated one from the Alexandria database"}, "ground_state": {"method": "r²SCAN", "program": "our DFT code", "energy_above_hull_meV_per_atom": 18, "magnetic_order": "none"}, "notes_on_the_results": {"notes": ["Within 1.5 eV of the Fermi level the density of states, per eV and atom and averaged over about 0.1 eV, is highest (1.50) at −1.40 eV. Within 1.5 eV of the Fermi level it is lowest (0.21) at +1.40 eV."]}, "run_times": {"this_property": ["Our DFT code, r²SCAN single point with density of states (10 atoms, 432 k-points, 2,645-point k-mesh for the density of states): 17 s on 16 vCPUs (AMD EPYC)."]}}